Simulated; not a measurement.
{"material": "amorphous SiO₂/largely crystalline HfO₂ with an oxide layer of 50% In and 50% Sr", "family": "dipole layers between amorphous silica and largely crystalline hafnia", "design": {"dopant": "Sr", "codopant": "In", "share": 50}, "added_cations_1e14_per_cm2": {"In": 3.63, "Sr": 3.63}, "method": "Learned potentials made this structure. NEP89 quenched the two films, and PET-MAD relaxed them, and then, with every mass set to 25 u, melted the middle of the stack at 5000 K, held it at 3200 K for 4.5 ps, cooled it to 1400 K in 9 ps and then to 100 K, and relaxed it. r²SCAN at 500 eV (PAW, Γ point, dipole correction) then relaxed it for up to 12 steps, towards 0.12 eV/Å. Atoms tagged 0 stayed where the potentials put them, and those tagged 2 moved as one body. The undoped stacks' and crystalline oxides' values were calculated beforehand in the DFT code, with the same PAW files. A threshold shift is the vacuum step of a blank, which is the same stack with a layer of HfO₂, less this stack's.", "check_against_measurements": "This method missed its check: for six elements, differences between mean shifts were 0.32 V off, where 0.25 was allowed and predicting no change gives 0.44. That supports a large change's direction, and not its size. The other quantities are unchecked. No measured shift was compared for In. Measured with Sr alone, in other stacks: the most negative of five caps of unknown dose (Kirsch et al., Applied Physics Letters, 2008), whose shifts were 0.25 to 0.6 V in size (Sivasubramani et al., VLSI Symposium 2007).", "limits": "There is no silicon channel, gate metal or fixed charge, and the layer was put at the interface by hand. The potentials have no explicit long-range electrostatics. PET-MAD's energies favour large dipoles more than r²SCAN's do, so it probably exaggerates differences between layers. The slab's free faces can set its gap. The melt's height is fixed by an assumed volume for each oxide, which the added thickness mostly repeats.", "note": "This is one small glass. Its step scatters from glass to glass by 0.6 to 1.2 V, depending on the layer, so only the mean of many is a prediction. A state's shares are as the DFT code divides it among the atoms, and another division would give other shares.", "zero_of_the_shifts": "The blank only adds HfO₂ to HfO₂, which should shift nothing, yet its vacuum step lies 0.26 ± 0.05 V from that of the stack with no layer, for an unknown cause. So the zero of these shifts is unsure by about that much, and those from the blank were mostly more negative than the measured ones.", "threshold_shift_of_all_cells_V": {"mean": -0.814, "standard_error": 0.07, "cells": 127, "mean_from_the_stack_with_no_layer": -0.549}, "r2SCAN": {"vacuum_step_hafnia_less_silica_eV": -1.355, "slab_gap_eV": 3.404, "highest_filled_state_shares": {"O": 0.95, "Si": 0.03, "Hf": 0.0, "Sr": 0.01, "In": 0.0}, "lowest_empty_state_shares": {"O": 0.55, "Si": 0.03, "Hf": 0.06, "Sr": 0.02, "In": 0.34}, "threshold_shift_V": 0.016, "largest_force_left_eV_per_angstrom": 0.094, "dopants": {"In": {"effective_coordination_number": 4.68, "oxygen_bond_angstrom": 2.118, "share_of_its_oxygens_on_Si": 0.43, "share_of_its_oxygens_on_Hf": 0.5}, "Sr": {"effective_coordination_number": 4.91, "oxygen_bond_angstrom": 2.504, "share_of_its_oxygens_on_Si": 0.44, "share_of_its_oxygens_on_Hf": 0.56}}, "Si_O_Si_bridges": 44, "oxygens_on_one_Si": 8, "O_O_bonds": 0}, "structure_from_the_learned_potentials": {"cell_angstrom": [10.5, 10.5, 30.0], "elements": "O Si O O O O Si O O O Si O O O Si O O Si O Si O Si O O O Si O Si Si O Si Si O O O O Si O O O O O Si O O O O O Si Si Si Si O O O O O O O O Si O O Si Si Si O O Si O Si O Hf O O O Hf Hf Hf O O O Hf Hf O O O Hf Hf O O Hf O O O O Hf O O Hf Hf Hf O O O O O O Hf O Hf O O O O O Hf O Hf Hf O Hf O Hf O O O O O O Hf O Hf O O O O O Hf Hf O O O O Sr In Sr O Sr O O Sr O O O In O In O O In O", "tags": "101011110110010110111010100010111101110000100001001010100100000101101100222222211122122112121111122112221122211121212121212121212211221212111211111111111111111111", "positions_angstrom": [[0.066, 9.239, 12.349], [9.276, 6.598, 9.203], [2.034, 0.174, 11.365], [2.996, 5.014, 5.486], [6.978, 2.011, 11.45], [8.071, 8.271, 12.387], [9.973, 4.914, 13.263], [1.108, 0.674, 13.86], [1.563, 6.036, 7.217], [8.507, 6.33, 10.622], [1.432, 10.048, 12.727], [9.256, 2.443, 7.771], [2.486, 1.594, 9.211], [4.165, 7.621, 11.973], [8.118, 1.306, 7.66], [8.579, 10.39, 10.922], [3.554, 5.254, 12.246], [5.619, 5.34, 8.757], [8.628, 0.087, 13.544], [3.164, 0.491, 10.259], [9.533, 3.585, 14.076], [3.418, 9.474, 7.74], [3.098, 3.111, 13.665], [8.483, 7.932, 8.685], [5.335, 1.784, 13.357], [4.455, 5.193, 6.189], [5.246, 6.572, 5.827], [1.819, 4.564, 6.554], [3.882, 8.077, 13.544], [4.248, 5.209, 7.847], [4.357, 2.476, 14.516], [0.322, 3.375, 10.685], [0.658, 5.791, 13.896], [10.262, 4.546, 11.662], [0.328, 7.123, 9.15], [3.336, 6.915, 14.546], [8.973, 9.625, 12.307], [1.813, 3.175, 11.369], [0.644, 3.569, 9.058], [4.739, 2.2, 7.903], [10.146, 8.079, 6.776], [4.772, 8.794, 7.165], [7.865, 6.683, 12.083], [6.522, 4.073, 8.238], [7.016, 1.912, 6.626], [3.622, 9.763, 9.343], [6.17, 6.789, 8.285], [4.589, 0.71, 11.037], [5.922, 2.996, 7.147], [5.887, 7.631, 6.912], [8.162, 1.398, 10.511], [8.675, 8.676, 7.259], [3.911, 1.215, 15.422], [8.685, 10.321, 7.308], [9.568, 2.262, 10.663], [0.257, 4.085, 6.451], [2.465, 3.141, 7.075], [8.631, 5.876, 13.255], [2.119, 8.528, 7.594], [7.323, 1.287, 9.074], [10.026, 3.853, 7.904], [3.101, 0.407, 7.007], [5.366, 3.873, 5.887], [4.799, 6.166, 11.689], [0.922, 7.451, 7.656], [5.393, 1.91, 11.733], [4.478, 3.167, 11.35], [9.201, 5.213, 8.304], [3.148, 3.699, 12.138], [5.134, 5.539, 10.245], [3.167, 1.871, 7.755], [7.318, 8.254, 6.422], [9.721, 2.382, 22.984], [8.366, 9.386, 24.445], [3.115, 5.882, 24.454], [8.365, 5.882, 24.446], [9.733, 5.881, 22.977], [7.064, 4.13, 24.083], [9.733, 9.383, 22.976], [9.241, 5.829, 20.816], [4.3, 9.375, 20.813], [7.197, 10.197, 19.478], [1.819, 7.632, 24.084], [7.07, 7.633, 24.076], [1.51, 6.389, 16.887], [8.307, 0.646, 22.494], [5.916, 2.384, 24.512], [0.605, 2.34, 18.328], [8.642, 7.677, 20.296], [3.057, 4.124, 22.503], [4.203, 7.68, 18.77], [1.811, 0.634, 24.091], [1.757, 5.97, 20.036], [6.853, 7.547, 19.388], [4.293, 4.179, 18.774], [6.782, 4.507, 19.488], [5.462, 9.364, 18.923], [0.663, 2.382, 24.514], [5.586, 4.13, 22.699], [5.61, 2.607, 19.326], [2.774, 4.161, 20.144], [4.481, 5.882, 22.982], [0.337, 4.13, 22.701], [5.925, 5.887, 24.504], [9.683, 2.388, 20.941], [7.153, 2.271, 20.575], [3.07, 7.634, 22.5], [5.585, 0.636, 22.7], [4.469, 2.384, 22.991], [1.778, 2.309, 20.112], [2.903, 0.575, 20.161], [4.272, 5.894, 20.811], [5.926, 9.381, 24.506], [6.306, 9.621, 17.086], [5.596, 7.634, 22.688], [5.177, 8.732, 14.14], [7.064, 0.635, 24.083], [6.716, 2.079, 17.822], [4.48, 9.384, 22.984], [7.929, 0.4, 17.43], [3.107, 2.385, 24.472], [2.918, 7.588, 20.384], [8.308, 4.123, 22.495], [8.485, 3.95, 20.371], [0.674, 5.886, 24.508], [1.819, 9.232, 19.934], [3.115, 9.385, 24.456], [4.194, 2.417, 20.848], [0.337, 0.637, 22.7], [3.056, 0.646, 22.505], [5.513, 5.986, 18.986], [5.867, 5.926, 17.088], [1.812, 4.129, 24.09], [8.358, 2.384, 24.463], [8.165, 1.468, 15.788], [0.348, 7.633, 22.691], [9.515, 0.958, 18.695], [8.321, 7.634, 22.49], [8.546, 0.752, 20.484], [0.167, 5.685, 18.104], [9.449, 9.423, 20.881], [0.673, 9.38, 24.507], [4.515, 0.689, 18.924], [9.625, 3.825, 18.713], [6.355, 0.046, 14.634], [2.07, 0.532, 15.893], [7.649, 7.496, 16.382], [0.565, 1.962, 16.319], [7.519, 3.879, 16.273], [2.486, 9.023, 13.426], [6.316, 6.234, 12.31], [3.608, 5.17, 16.261], [1.669, 4.068, 18.269], [5.168, 3.564, 15.325], [1.375, 9.114, 16.171], [1.36, 7.325, 15.057], [9.116, 9.338, 17.056], [9.818, 1.61, 14.547], [9.161, 5.743, 16.869], [1.817, 0.584, 18.2], [0.484, 9.295, 18.092], [10.068, 7.528, 18.92]]}, "structure_after_r2SCAN": {"cell_angstrom": [10.5, 10.5, 30.0], "elements": "O Si O O O O Si O O O Si O O O Si O O Si O Si O Si O O O Si O Si Si O Si Si O O O O Si O O O O O Si O O O O O Si Si Si Si O O O O O O O O Si O O Si Si Si O O Si O Si O Hf O O O Hf Hf Hf O O O Hf Hf O O O Hf Hf O O Hf O O O O Hf O O Hf Hf Hf O O O O O O Hf O Hf O O O O O Hf O Hf Hf O Hf O Hf O O O O O O Hf O Hf O O O O O Hf Hf O O O O Sr In Sr O Sr O O Sr O O O In O In O O In O", "tags": "101011110110010110111010100010111101110000100001001010100100000101101100222222211122122112121111122112221122211121212121212121212211221212111211111111111111111111", "positions_angstrom": [[0.076, 9.191, 12.243], [9.276, 6.598, 9.203], [2.06, 0.165, 11.353], [2.996, 5.014, 5.486], [7.001, 2.018, 11.431], [8.08, 8.234, 12.385], [9.963, 4.86, 13.214], [1.133, 0.574, 13.822], [1.563, 6.036, 7.217], [8.494, 6.319, 10.608], [1.443, 9.973, 12.67], [9.256, 2.443, 7.771], [2.486, 1.594, 9.211], [4.177, 7.584, 11.907], [8.118, 1.306, 7.66], [8.554, 10.341, 10.868], [3.552, 5.219, 12.222], [5.619, 5.34, 8.757], [8.673, 0.064, 13.466], [3.178, 0.494, 10.249], [9.547, 3.516, 14.004], [3.418, 9.474, 7.74], [3.12, 3.065, 13.646], [8.483, 7.932, 8.685], [5.353, 1.742, 13.305], [4.455, 5.193, 6.189], [5.246, 6.572, 5.827], [1.819, 4.564, 6.554], [3.889, 8.023, 13.48], [4.248, 5.209, 7.847], [4.371, 2.391, 14.475], [0.316, 3.346, 10.672], [0.662, 5.736, 13.809], [10.222, 4.528, 11.604], [0.328, 7.123, 9.15], [3.393, 6.838, 14.475], [8.988, 9.584, 12.246], [1.792, 3.155, 11.384], [0.644, 3.569, 9.058], [4.739, 2.2, 7.903], [10.146, 8.079, 6.776], [4.772, 8.794, 7.165], [7.86, 6.649, 12.073], [6.522, 4.073, 8.238], [7.016, 1.912, 6.626], [3.622, 9.763, 9.343], [6.17, 6.789, 8.285], [4.621, 0.705, 10.989], [5.922, 2.996, 7.147], [5.887, 7.631, 6.912], [8.171, 1.369, 10.502], [8.675, 8.676, 7.259], [3.935, 1.095, 15.33], [8.685, 10.321, 7.308], [9.592, 2.206, 10.653], [0.257, 4.085, 6.451], [2.465, 3.141, 7.075], [8.628, 5.836, 13.242], [2.119, 8.528, 7.594], [7.323, 1.287, 9.074], [10.026, 3.853, 7.904], [3.101, 0.407, 7.007], [5.366, 3.873, 5.887], [4.805, 6.123, 11.677], [0.922, 7.451, 7.656], [5.412, 1.904, 11.693], [4.471, 3.146, 11.322], [9.201, 5.213, 8.304], [3.144, 3.667, 12.126], [5.158, 5.497, 10.247], [3.167, 1.871, 7.755], [7.318, 8.254, 6.422], [9.798, 2.14, 22.841], [8.443, 9.144, 24.302], [3.192, 5.639, 24.312], [8.442, 5.639, 24.303], [9.81, 5.638, 22.834], [7.141, 3.887, 23.94], [9.81, 9.141, 22.833], [9.316, 5.586, 20.663], [4.38, 9.128, 20.672], [7.263, 9.962, 19.33], [1.896, 7.389, 23.941], [7.147, 7.39, 23.933], [1.561, 6.213, 16.808], [8.384, 0.404, 22.351], [5.993, 2.142, 24.369], [0.655, 2.157, 18.274], [8.711, 7.439, 20.176], [3.134, 3.882, 22.36], [4.269, 7.432, 18.615], [1.888, 0.392, 23.948], [1.831, 5.756, 19.971], [6.896, 7.326, 19.347], [4.359, 3.972, 18.635], [6.865, 4.258, 19.301], [5.536, 9.121, 18.77], [0.74, 2.14, 24.371], [5.663, 3.887, 22.556], [5.669, 2.387, 19.182], [2.856, 3.955, 20.031], [4.558, 5.64, 22.839], [0.414, 3.887, 22.558], [6.002, 5.645, 24.361], [9.757, 2.153, 20.779], [7.226, 2.037, 20.421], [3.147, 7.392, 22.357], [5.662, 0.394, 22.557], [4.546, 2.141, 22.848], [1.872, 2.092, 20.013], [2.982, 0.346, 20.028], [4.36, 5.661, 20.678], [6.004, 9.138, 24.363], [6.378, 9.391, 16.945], [5.673, 7.391, 22.545], [5.176, 8.703, 14.056], [7.141, 0.392, 23.94], [6.729, 1.807, 17.679], [4.558, 9.141, 22.841], [8.002, 0.164, 17.307], [3.184, 2.143, 24.329], [3.0, 7.368, 20.245], [8.385, 3.881, 22.352], [8.539, 3.713, 20.234], [0.751, 5.643, 24.365], [1.893, 9.003, 19.806], [3.192, 9.143, 24.313], [4.283, 2.184, 20.709], [0.414, 0.394, 22.558], [3.133, 0.403, 22.362], [5.606, 5.771, 18.868], [5.979, 5.76, 16.976], [1.889, 3.887, 23.948], [8.434, 2.142, 24.32], [8.257, 1.323, 15.729], [0.425, 7.39, 22.548], [9.58, 0.716, 18.564], [8.398, 7.392, 22.347], [8.605, 0.51, 20.346], [0.199, 5.487, 17.985], [9.514, 9.186, 20.745], [0.75, 9.137, 24.364], [4.58, 0.439, 18.795], [9.64, 3.609, 18.547], [6.38, -0.009, 14.558], [2.109, 0.392, 15.836], [7.705, 7.294, 16.068], [0.638, 1.847, 16.259], [7.564, 3.705, 16.261], [2.478, 8.925, 13.347], [6.317, 6.186, 12.318], [3.698, 5.098, 16.203], [1.707, 3.886, 18.204], [5.208, 3.446, 15.3], [1.456, 8.958, 16.083], [1.409, 7.192, 15.003], [9.188, 9.113, 16.864], [9.882, 1.55, 14.496], [9.214, 5.591, 16.739], [1.867, 0.389, 18.107], [0.524, 9.094, 17.979], [10.137, 7.326, 18.803]]}, "run_times": ["melt and quench of 2 cells with the learned potential PET-MAD, 64 runs (162 atoms): 3,182 to 5,678 s each on 4 vCPUs (AMD EPYC, Intel Xeon).", "r²SCAN relaxation, 128 runs (162 atoms): 132 to 921 s each on 16 vCPUs (AMD EPYC, Intel Xeon).", "HSE06 single point, 4 runs (162 atoms): 503 to 770 s each on 16 vCPUs (AMD EPYC)."]}